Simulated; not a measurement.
{"formula": "BaMg2S3", "space_group": "Immm", "property": "refractive index and optical absorption", "method": {"name": "r²SCAN by independent particles, moved to HSE06's gap, without excitons, local fields, phonons or spin–orbit coupling", "program": "dft", "known_error": "In our tests on 54 crystals with direct gaps over 1.2 eV, it missed the refractive index measured below the gap by 3% on average, while Abbe numbers were about a quarter too high, and absorption near the edge was often only half the measured."}, "notes": ["The onsets share the error of HSE06's gap. In our tests on 150 semiconductors to which it gave 1 to 4 eV, HSE06 missed the measured gap by 0.3 eV on average, and was up to about 1 eV too narrow in ionic ones.", "Coordinates of k are in the reciprocal axes of the conventional cell.", "The remaining notes are on the crystal's structure and ground state.", "The gap in r²SCAN is typically 20 to 30% too narrow, by our tests."], "values": {"refractive_index_at_long_wavelengths": 2.15, "electronic_permittivity": 4.6, "refractive_index_at_589_nm": 2.22, "refractive_index_at_589_nm_by_polarisation": {"along a": 2.21, "along b": 2.24, "along c": 2.22}, "birefringence_at_long_wavelengths": 0.029, "birefringence_at_589_nm": 0.034, "abbe_number": 21, "onset_of_direct_absorption_at_1_per_μm_eV": 3.62, "onset_above_band_gap_eV": 0.68, "onset_of_direct_absorption_at_10_per_μm_eV": 4.56, "direct_absorption_at_589_nm_per_μm": 0, "efficiency_of_an_ideal_solar_cell_0.5_μm_thick_by_direct_absorption_percent": 0.9}, "structure": {"cell": {"a": 4.102, "b": 5.214, "c": 12.988}, "sites": [["Ba", "2a", 0, 0, 0], ["Mg", "4i", 0, 0, 0.3098], ["S", "2c", 0.5, 0.5, 0], ["S", "4j", 0.5, 0, 0.1996]], "relaxed_in": "r²SCAN", "starting_structure": "a calculated one from the Alexandria database"}, "ground_state": {"method": "r²SCAN", "program": "dft", "energy_above_hull_meV_per_atom": 23, "magnetic_order": "none"}, "notes_on_the_results": {"notes": ["Every transition is moved up by 0.56 eV, which makes the least direct gap 3.34 eV, as in HSE06. The band gap in HSE06 is 2.94 eV, and without phonons nothing is absorbed between the two.", "The transition across r²SCAN's least direct gap, at the zone-boundary point k = (0, 0, 1), is weak: its Kane energy 2|p|²/m is 0.48 eV, as a mean over polarisations (1.4 along a, 0.00 along b and 0.00 along c). The first transition at that point whose mean Kane energy is 1 eV or more lies 1.36 eV higher.", "Some polarisation reaches 1 per μm at 3.42 eV, and at 4.00 eV all of them do, a spread of 0.58 eV. By axis, it is first reached at 3.42 eV along a, 3.61 eV along b and 4.00 eV along c.", "Up to 10 eV, the mean ε₂, smoothed, has a peak of 9.3 at 6.7 eV.", "Sunlight (AM1.5G) offers 2.2 mA/cm² above the band gap of 2.94 eV, of which a film 500 nm thick on a mirror, with no reflection at its front, absorbs 0.4 by direct transitions. With only the radiative loss of a perfect absorber with that gap, a film's efficiency would be 0.9%. With so indirect a gap a real film also absorbs with a phonon's help, as silicon does, and could be far more efficient."]}, "run_times": {"this_property": ["HSE06 single point with band energies (6 atoms, 72 k-points, bands at 3 k-points): 13 s on 16 vCPUs (AMD EPYC).", "r²SCAN single point with independent-particle optics, 2 runs (6 atoms, 144 k-points): 8 s (1 k-point for the optics, 18 empty bands) and 79 s (32 empty bands) on 4 vCPUs (AMD EPYC).", "Together these used 9.3 vCPU-minutes."]}}